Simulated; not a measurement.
{"formula": "La3Hf2N6", "space_group": "I4/mmm", "property": "orbital make-up of the electronic states", "method": {"name": "r²SCAN, with Löwdin's projections of the states", "program": "our DFT code", "known_error": "In our tests on 61 crystals, our DFT code and VASP agreed within 0.05 eV on a centre and 1 point on a share nine times in ten, but another choice of orbitals often changes a share by 10 to 60% of itself, and typically moves a centre by 0.1 eV, or by 0.3 for an early metal's d and 0.7 for a metal's p."}, "notes": ["Our DFT code projects the states on free atoms' orbitals, made orthogonal by Löwdin's method, and our own script averages over energy, so counts and shares are approximate.", "A shell's centre is the mean energy of the middle 80% of its filled states, over all its element's atoms, and its marks are the means around their 10% and 90% points. Its count includes its share of the bonds, so a formally empty shell has one too.", "What a shell has below the lowest energy that is counted, as in the 2s bands of N, O and F, is left out, so its count can be short.", "Energies are from the Fermi level, and states are counted down to −12 eV. A shell may have gaps between its marks, so its centre is a mean and needn't be a level. Weight in a distant band can pull a mark far out, and the centre too.", "Densities of states are of both spins, and are converged to about 5%, except beside narrow peaks and in dips. Those at the Fermi level are averaged over about 0.1 eV, so beside a steep edge they take in its tail.", "The rest of the states lies in shells that aren't named, such as most elements' outer s, or in no orbital, as between the atoms. Most metals' empty p shells aren't projected on, so their neighbours' counts and shares take in part of that weight.", "The d shell of La is wide enough to take in part of the neighbours' states, so its weight in the filled states and at the Fermi level can be too high.", "The f shell of La is empty in the free atom, so its count is mixed in from other states, and its weight in the filled states and at the Fermi level depends much on the projection.", "These states are calculated without spin–orbit coupling, which would split Hf 5d."], "caution": "The crystal's structure or ground state is in some doubt; see the notes after the results.", "values": {"filled_shells": {"La 5d": {"electrons_per_atom": 1.3, "centre_eV": -2.2, "lower_mark_eV": -3.5, "upper_mark_eV": -1.1}, "La 4f": {"electrons_per_atom": 0.2, "centre_eV": -1.42, "lower_mark_eV": -2.9, "upper_mark_eV": -0.4}, "Hf 5d": {"electrons_per_atom": 2.1, "centre_eV": -2.63, "lower_mark_eV": -3.6, "upper_mark_eV": -1.4}, "N 2p": {"electrons_per_atom": 4.0, "centre_eV": -1.98, "lower_mark_eV": -3.4, "upper_mark_eV": -0.6}}, "states_at_the_fermi_level_per_eV_per_atom": 0.24, "mean_states_per_eV_per_atom_in_ranges_from_the_fermi_level": {"−1.5 to 0 eV": 0.58, "−0.3 to 0 eV": 0.35, "0 to 0.3 eV": 0.18, "0 to 1.5 eV": 0.068}, "shares_at_the_fermi_level_percent": {"N 2p": 81, "La 5d": 7, "Hf 5d": 4, "La 4f": 4, "the rest": 4}, "states_at_the_fermi_level_per_eV_per_atom_of_its_element": {"La 5d": 0.063, "La 4f": 0.034, "Hf 5d": 0.054, "N 2p": 0.36}}, "structure": {"cell": {"a": 4.13, "c": 20.652}, "sites": [["La", "2a", 0, 0, 0], ["La", "4e", 0, 0, 0.1852], ["Hf", "4e", 0, 0, 0.3979], ["N", "4e", 0, 0, 0.2992], ["N", "8g", 0, 0.5, 0.0807]], "relaxed_in": "r²SCAN", "starting_structure": "a calculated one from the Alexandria database"}, "ground_state": {"method": "r²SCAN", "program": "our DFT code", "energy_above_hull_meV_per_atom": 81, "magnetic_order": "ferromagnetic", "kind_of_order_is_decided_in_this_method": false}, "notes_on_the_results": {"notes": ["Within 1.5 eV of the Fermi level the density of states, per eV and atom and averaged over about 0.1 eV, is highest (1.11) at the lower end of that range. Unaveraged, it is under 0.002, as in a gap or a very light band, from about +0.88 to +1.23 eV.", "The remaining notes are on the crystal's structure and ground state.", "The magnetic order is undecided, since the lowest states are too close to rank with confidence. DFT often gives a metal weak moments that the real one lacks, so this one's may not be real."]}, "run_times": {"this_property": ["Our DFT code, r²SCAN single point with density of states (11 atoms, 9×9×9 k-mesh, 16×16×16 k-mesh for the density of states, spin-polarised): 60 s on 16 vCPUs (AMD EPYC)."]}}